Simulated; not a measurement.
{"series": "The intrinsic stacking fault on (1 1 1) in fcc Ir(1−x)Ru(x)", "what_changes": "the composition", "about": "These values are gathered from the members' own records, and the series may have further members that aren't given here. A pair of members is compared in the methods that have both. The methods disagree on it if two put it in opposite orders, each by more than any stated margin, and it's otherwise too close to tell if one is within that margin. Signs are counted likewise. A percentage is null where the mean size is within the margin. Agreement between methods doesn't show that they're right.", "quantities": [{"quantity": "the fault's energy, in mJ/m²", "methods_and_checks": ["r²SCAN relaxed a member in the DFT code, with plane waves and PAW, and any other functional is a single point on that structure, scaled to its own volume but for HSE06 and TASK. The changes from the pure host missed their check against six measured alloys, of Cu, Ag, Ni and Ge. All fell, as measured, but five fell too far, and the median error was 91% (19 mJ/m²). In Cu that can take the energy below zero, where the measured ones stay positive. The one semiconductor was GeSi, whose measured change is within its own error. Real alloys needn't be random."], "members": [{"member": "x = 0", "r2SCAN": 456.0, "PBEsol": 405.0, "RPBE": 373.0}, {"member": "x = 0.167", "note": "Its 3 quasirandom cells span 1.2 mJ/m².", "r2SCAN": 337.0, "PBEsol": 300.0, "RPBE": 274.0}, {"member": "x = 0.333", "note": "Its 3 quasirandom cells span 1.4 mJ/m².", "r2SCAN": 166.0, "PBEsol": 140.0, "RPBE": 131.0}], "agreement": {"margin": 3.0, "all methods": {"on_each_member's_sign": {"agree": 3, "disagree": 0}, "on_each_pair's_order": {"agree": 3, "disagree": 0}}, "PBEsol against r2SCAN": {"on_each_member's_sign": {"agree": 3, "disagree": 0}, "on_each_pair's_order": {"agree": 3, "disagree": 0}, "mean_difference": -38.0, "mean_absolute_difference_as_percent_of_the_mean_size": 11.9, "mean_absolute_difference_in_changes_between_members_as_percent_of_their_mean_size": 8.6}, "RPBE against r2SCAN": {"on_each_member's_sign": {"agree": 3, "disagree": 0}, "on_each_pair's_order": {"agree": 3, "disagree": 0}, "mean_difference": -60.3, "mean_absolute_difference_as_percent_of_the_mean_size": 18.9, "mean_absolute_difference_in_changes_between_members_as_percent_of_their_mean_size": 16.6}}}]}